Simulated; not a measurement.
{"formula": "Ba2Sb", "space_group": "I4/mmm", "property": "Mössbauer parameters", "of": {"nucleus": "121Sb"}, "method": {"name": "r²SCAN+rVV10", "program": "dft", "known_error": "In our tests its isomer shifts missed 16 measured ones by 0.5 mm/s on average, and its quadrupole couplings missed 83 measured ones of various elements, three of them Sb's, by 10% in the median."}, "notes": ["The parameters are for atoms at rest. The coupling is eQVzz, for a tabulated quadrupole moment Q of −543 mb (Stone, IAEA, INDC(NDS)-0833, 2021).", "The isomer shift is against InSb, from the density at the nucleus by a straight line that is fitted to measured shifts. In our tests that line put InSb itself at +0.47 mm/s, and not at zero. How well it ranks similar crystals hasn't been tested.", "Spin–orbit coupling is left out, which can move the gradients at and beside Sb. In our tests it moved some heavy elements' by next to nothing, and Bi's in Bi₂Se₃ by over half."], "structure": {"cell": {"a": 5.195, "c": 18.937}, "sites": [["Ba", "4c", 0, 0.5, 0], ["Ba", "4e", 0, 0, 0.1803], ["Sb", "4e", 0, 0, 0.3661]], "relaxed_in": "r²SCAN+rVV10", "starting_structure": "a calculated one from the Materials Project"}, "values": {"sites": {"Sb": {"isomer_shift_mm_per_s": 1.21, "quadrupole_coupling_mm_per_s": 1.2, "Vzz_1e21_V_per_m2": -2.74, "asymmetry": 0, "Vzz_axis": "along c (towards a neighbouring Ba)"}}}, "ground_state": {"method": "r²SCAN+rVV10", "program": "dft", "energy_above_hull_meV_per_atom": 22, "magnetic_order": "none"}, "notes_on_the_results": {"notes": ["By Löwdin's projections, Sb's valence shell holds 1.54 s and 3.99 p electrons, of which the p orbital along the axis of Vzz holds 1.33 electrons, and the two across it 1.33 each on average. These counts move charge from anions to cations, so they compare only between sites with like neighbours, and to about 0.03 electron. So small an imbalance says little about the gradient. In a few test crystals an s electron was worth about −19 mm/s of shift, and a p electron +1."]}, "run_times": {"this_property": ["r²SCAN+rVV10 single point with electric field gradients (6 atoms, 1,728 k-points): 9 s on 16 vCPUs (AMD EPYC).", "r²SCAN+rVV10 single point with electric field gradients (6 atoms, 800 k-points): 18 s on 4 vCPUs (AMD EPYC).", "r²SCAN+rVV10 single point (6 atoms, 392 k-points): 21 s on 4 vCPUs (AMD EPYC).", "Together these used 5.0 vCPU-minutes."]}}